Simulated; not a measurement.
{"formula": "Zr2Co", "space_group": "I4/mcm", "property": "relaxed structure and ground state", "method": {"name": "r²SCAN", "program": "dft", "in_general": "The crystal is relaxed with density functional theory in a plane-wave PAW code, using r²SCAN, a meta-GGA functional, with spin. DFT starts from a learned potential's guess (PET-MAD or PET-OMat) where that lies near the starting structure, and from the starting structure too where the guess goes far. A few collinear magnetic orders are tried wherever a moment survives, and the relaxation keeps the starting symmetry unless such an order lowers it. All this is at 0 K, for perfectly ordered crystals, without zero-point energy, spin–orbit coupling, a Hubbard U or long-range dispersion forces.", "caveats": ["In our tests r²SCAN made most magnetic metals' net moments too large, a few by over half. A weak moment can be several times too large, and even a large one may not be real.", "r²SCAN puts the magnetic metals Cr, Fe and Co too low in energy beside many of their compounds, so one that has been made can seem unstable, most of all where that element is among its competing phases. In our tests, the formation energies of CoSb, Co₂P, Zr₂Co, HfCo₂, FeGe, FeSi and Cr₃Si lay about 0.1 to 0.2 eV per atom above measured ones, but those of Pt's alloys with Cr or Fe (CrPt₃, FePt, FePt₃ and Fe₃Pt) lay about as far below."]}, "notes": ["r²SCAN puts the magnetic metals Cr, Fe and Co too low in energy beside many of their compounds, so one that has been made can seem unstable, most of all where that element is among its competing phases. In our tests, the formation energies of CoSb, Co₂P, Zr₂Co, HfCo₂, FeGe, FeSi and Cr₃Si lay about 0.1 to 0.2 eV per atom above measured ones, but those of Pt's alloys with Cr or Fe (CrPt₃, FePt, FePt₃ and Fe₃Pt) lay about as far below.", "In our tests r²SCAN made most magnetic metals' net moments too large, a few by over half. A weak moment can be several times too large, and even a large one may not be real."], "values": {"volume_Å3_per_atom": 18.62, "density_g_per_cm3": 7.18, "formation_energy_eV_per_atom": -0.166, "cohesive_energy_eV_per_atom": 5.54, "band_gap_eV": 0.0, "magnetic_order": "antiferromagnetic", "net_spin_moment_μB_per_formula_unit": 0.0, "largest_atomic_spin_moment_μB": 0.87}, "structure": {"cell": {"a": 6.317, "c": 5.598}, "sites": [["Zr", "8h", 0.1752, 0.6752, 0], ["Co", "4a", 0, 0, 0.25]], "relaxed_in": "r²SCAN", "starting_structure": "a measured one from the Crystallography Open Database", "before_relaxation": {"space_group": "I4/mcm", "cell": {"a": 6.364, "c": 5.518}, "sites": [["Zr", "8h", 0.1704, 0.6704, 0], ["Co", "4a", 0, 0, 0.25]]}}, "measured": ["Measured at an unlisted temperature: a = 6.364 Å and c = 5.518 Å (Havinga et al., Journal of the Less-Common Metals 27, 169, 1972; COD 1524514). The relaxed volume is the same. In the measured cell, the relaxed fractional coordinates put every atom within 0.05 Å of its measured place."], "notes_on_the_results": {"notes": ["Relaxed Zr₂Co: space group I4/mcm, 6 atoms in the primitive cell, 18.62 Å³ per atom, 7.18 g/cm³", "Neighbours: Zr has 4 Co at 2.72 Å and 11 Zr at 3.10 to 3.57 Å. Co has 8 Zr at 2.72 Å and 2 Co at 2.80 Å.", "Formation energy: −0.166 eV per atom, from ω-Zr (space group P6/mmm, lower in r²SCAN than its usual form) and ferromagnetic fcc Co (space group Fm-3m, lower in r²SCAN than its usual form).", "Cohesive energy: 5.54 eV per atom, from free atoms. The elements' own are Zr 5.69, Co 4.73. The calculated values leave out spin–orbit coupling.", "Magnetism: antiferromagnetic, with no net moment. Spins are opposed in all of the Co–Co pairs at 2.80 Å. The moments within atomic spheres, whose radii are about 0.4 of each atom's shortest bond and so grow with it, are Co ±0.87 μB.", "This is the lowest state found from ten collinear starts. On the structure relaxed from parallel spins, rougher runs with fewer k-points give the states these energies in meV per Co, by the share of Co–Co pairs that are opposed: this order (all at 2.78 Å and half at 4.46 Å), −19.8; parallel (0.5 μB on Co), 0; all at 2.78 Å and none at 4.46 Å (0.6 μB on Co), +0.5; half at 2.78 Å and half at 4.46 Å (0.5 μB on Co), +1.5. With each relaxed and with the full k-points, this state lies 19.7 meV per Co below parallel spins. The list leaves out further states, from +2.6 up.", "This order strains the crystal by up to 0.3%, which is averaged out in the structure above.", "Band gap (r²SCAN): none, so it is a metal. The density of states at the Fermi level, averaged over about 0.1 eV, is 0.85 per eV per atom."]}, "run_times": {"this_calculation": ["r²SCAN single point, 12 runs: from 6 s (6 atoms, 5×5×5 k-mesh, spin-polarised) to 33 s (12 atoms, 144 k-points, spin-polarised, light settings) on 4 vCPUs (AMD EPYC), summing to 3.5 min.", "r²SCAN single point, 4 runs (spin-polarised): from 15 s (24 atoms, 72 k-points, light settings) to 36 s (12 atoms, 180 k-points, light settings) on 16 vCPUs, summing to 86 s.", "r²SCAN relaxation, 2 runs (spin-polarised, 5 steps): 6 s (6 atoms, 7×7×7 k-mesh) and 15 s (12 atoms, 180 k-points) on 16 vCPUs (AMD EPYC).", "r²SCAN single point with band energies (12 atoms, 384 k-points, bands at 193 k-points, spin-polarised): 28 s on 16 vCPUs (AMD EPYC).", "Together these used 50 vCPU-minutes."]}}